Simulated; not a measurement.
{"material": "amorphous Sn₅₁Ga₃₈Zn₁₁ oxide", "family": "amorphous oxide semiconductors", "design": {"base": "Sn", "second": "Zn", "second_percent": 11, "third": "Ga", "third_percent": 38, "fourth": null, "fourth_percent": 0}, "nominal_atomic_percent": {"Ga": 14.07, "O": 62.96, "Sn": 18.89, "Zn": 4.07}, "method": "One cell of this glass, which learned potentials quenched from the melt and DFT then relaxed. One cell's values scatter about the glass's. Springs kept the hot anions from pairing. So fast a quench leaves more disorder than a real glass has, and the composition may really crystallise or unmix. VASP then calculated the cells in r²SCAN+rVV10 at one k-point, without spin. A cell counts as relaxed if no force is over 0.15 eV/Å. A learned potential proposes how the ions follow a strain or a field, and directions in which it slides are pinned. That can leave one cell's modulus a fifth too high. The moduli are Voigt's averages, an upper bound. Neighbours are counted within 1.32 times the cation's usual distance to its three nearest anions, and their means are over the cations. The mean bond length averages each kind of bond's median. The formation energy is from the elements' crystals and molecules, whose runs had their own cutoff and k-meshes, with no correction. The electrons' responses are plain r²SCAN's. ε∞ is from our DFT code, by perturbation theory on a 3×3×3 mesh, with the cells as VASP had relaxed them. The ions' part of κ is VASP's, with Born charges from a finite field at one k-point. The spectrum is VASP's, of independent electrons on a 3×3×3 mesh, with the empty bands raised by HSE06's shift. Tauc's line is fitted where α is 30,000 to 200,000 per cm, and no gap is given where it ends well below the cells' lowest transitions. The index is at 633 nm, from our DFT code's ε∞, with that spectrum's dispersion.", "check_against_measurements": {"summary": "Against measurements on dense films and bulk glasses of oxides and oxynitrides, this method's mean error, and its root-mean-square error in a change, were: density 1% low and 5% (45 cases); Young's modulus 18% low and 21% (29 cases); index 1% high and 3% (34 cases); dielectric constant κ 3% low and 37% (76 cases); Tauc gap 13% low and 23% (31 cases, and 1 with no value). Over amorphous materials of all sorts, they were 1% high and 2% for 50 bond lengths, and 1% high and 13% for 53 coordination numbers. No formation energy or thermal conductivity was compared. Those cases had ε∞ from VASP's finite field at one k-point, so the index and κ with our DFT code's ε∞ haven't been compared with measurements.", "properties": {"density": {"bar": "met", "least_change_taken_as_resolved": "12%"}, "Young's modulus": {"bar": "missed, with an error in a change of 21% (23% among films), against a bar of 11% and 64% for predicting no change", "least_change_taken_as_resolved": "26%"}, "refractive index": {"bar": "missed, with an error in a change of 4.1% among films, against a bar of 3.5% and 19% for predicting no change", "least_change_taken_as_resolved": "7%"}, "dielectric constant κ": {"bar": "missed, with an error in a change of 37% (45% among films), against a bar of 15% and 90% for predicting no change", "least_change_taken_as_resolved": "57%"}, "mean bond length": {"bar": "missed, with an error in a change of 2.7% among films, against a bar of 2% and 22% for predicting no change", "least_change_taken_as_resolved": "4%"}, "mean coordination number": {"bar": "missed, with an error in a change of 13% (15% among films), against a bar of 10% and 69% for predicting no change", "least_change_taken_as_resolved": "17%"}}}, "atoms_in_the_cell": {"Ga": 14, "O": 63, "Sn": 19, "Zn": 4}, "density_g_per_cm3": 6.171, "youngs_modulus_gpa": 133.3, "mean_coordination": 5.243, "mean_bond_length_angstrom": 2.008, "formation_energy_ev_per_atom": -1.837, "static_dielectric_constant": 13.243, "refractive_index": 2.075, "bulk_modulus_gpa": 123.549, "shear_modulus_gpa": 50.485, "electronic_dielectric_constant": 4.122, "hse06_gap_between_levels_at_gamma_ev": 2.518, "failures": [], "structure_from_the_learned_potential": {"cubic_cell_side_angstrom": 10.663, "positions_angstrom": {"Ga": [[8.923, 1.413, 0.026], [8.237, 6.538, 7.488], [7.293, 10.251, 5.469], [1.894, 9.589, 6.886], [4.548, 10.659, 3.399], [4.041, 9.748, 9.757], [6.626, 0.441, 8.511], [6.972, 3.615, 9.395], [0.132, 9.396, 2.6], [2.746, 1.813, 5.634], [1.316, 5.063, 0.397], [9.747, 7.393, 10.35], [9.286, 9.338, 7.799], [8.418, 7.236, 2.084]], "O": [[4.267, 4.148, 4.893], [7.021, 7.97, 8.151], [4.409, 1.962, 6.449], [5.997, 0.516, 4.53], [7.172, 8.591, 2.574], [4.304, 3.784, 2.285], [1.806, 3.211, 4.818], [2.629, 1.355, 1.366], [7.579, 0.195, 10.069], [0.731, 4.402, 7.467], [8.526, 0.805, 4.815], [0.843, 3.321, 10.412], [2.814, 6.133, 0.953], [10.654, 1.469, 3.487], [1.227, 7.716, 6.466], [10.199, 8.982, 9.447], [8.931, 6.731, 3.819], [5.482, 8.927, 0.087], [9.031, 8.061, 6.504], [5.355, 5.922, 0.43], [1.015, 5.709, 4.651], [7.878, 10.524, 7.264], [1.802, 0.264, 5.461], [10.148, 9.36, 4.351], [5.176, 10.002, 8.194], [10.477, 1.041, 9.564], [6.93, 6.173, 6.184], [1.889, 5.811, 9.355], [3.758, 1.562, 3.937], [6.332, 8.713, 5.431], [9.256, 3.722, 4.182], [9.645, 6.53, 8.686], [9.578, 2.684, 1.431], [3.627, 3.535, 10.166], [6.26, 5.801, 3.604], [2.216, 2.021, 7.762], [9.944, 8.203, 1.527], [2.678, 9.123, 0.394], [6.227, 3.192, 0.434], [3.446, 6.51, 3.527], [10.33, 2.263, 6.534], [0.352, 0.074, 1.29], [4.396, 8.891, 3.034], [2.373, 9.894, 8.695], [8.284, 0.59, 1.744], [4.517, 7.3, 8.912], [7.958, 7.75, 0.197], [10.366, 5.867, 0.555], [8.72, 3.044, 9.657], [1.589, 8.449, 3.208], [3.527, 9.098, 6.152], [9.4, 5.534, 6.089], [4.454, 4.447, 8.05], [6.173, 2.25, 8.417], [5.36, 0.606, 1.801], [0.067, 10.22, 7.104], [6.828, 3.006, 3.165], [6.72, 3.664, 5.772], [7.052, 5.384, 8.89], [4.304, 0.989, 9.905], [4.298, 6.704, 6.218], [7.947, 5.39, 1.584], [1.438, 4.09, 2.146]], "Sn": [[0.453, 2.701, 8.493], [5.191, 8.312, 7.057], [10.476, 0.556, 5.358], [0.902, 2.166, 1.72], [6.115, 4.654, 1.903], [4.363, 2.209, 0.914], [5.479, 2.468, 4.684], [5.294, 5.041, 6.371], [3.788, 5.564, 9.746], [4.069, 2.425, 8.417], [1.03, 10.129, 10.164], [7.896, 5.148, 4.678], [10.359, 7.381, 5.107], [2.991, 7.835, 1.989], [6.363, 7.18, 9.869], [0.122, 4.068, 5.578], [2.746, 4.629, 3.584], [8.642, 2.023, 3.169], [6.832, 9.971, 1.158]], "Zn": [[0.76, 6.3, 7.908], [5.86, 7.734, 3.8], [9.186, 4.385, 0.436], [2.829, 7.492, 5.139]]}}, "structure_relaxed_by_dft": {"cubic_cell_side_angstrom": 10.659, "positions_angstrom": {"Ga": [[8.93, 1.405, 0.024], [8.226, 6.518, 7.488], [7.301, 10.231, 5.456], [1.894, 9.589, 6.872], [4.538, 10.654, 3.406], [4.036, 9.737, 9.755], [6.623, 0.442, 8.501], [6.985, 3.615, 9.377], [0.126, 9.417, 2.601], [2.737, 1.822, 5.648], [1.328, 5.057, 0.402], [9.751, 7.388, 10.354], [9.275, 9.323, 7.801], [8.419, 7.233, 2.084]], "O": [[4.27, 4.147, 4.898], [7.024, 7.976, 8.145], [4.413, 1.951, 6.457], [5.999, 0.512, 4.526], [7.176, 8.594, 2.587], [4.306, 3.785, 2.283], [1.803, 3.227, 4.826], [2.629, 1.346, 1.373], [7.573, 0.198, 10.068], [0.734, 4.407, 7.468], [8.523, 0.816, 4.814], [0.858, 3.306, 10.413], [2.827, 6.136, 0.963], [0.0, 1.47, 3.484], [1.226, 7.719, 6.471], [10.204, 8.976, 9.445], [8.93, 6.717, 3.819], [5.479, 8.927, 0.095], [9.026, 8.044, 6.497], [5.369, 5.909, 0.414], [0.999, 5.725, 4.65], [7.879, 10.523, 7.256], [1.796, 0.268, 5.45], [10.13, 9.362, 4.354], [5.17, 9.998, 8.187], [10.475, 1.033, 9.549], [6.916, 6.179, 6.164], [1.895, 5.815, 9.355], [3.75, 1.572, 3.939], [6.322, 8.7, 5.424], [9.256, 3.722, 4.17], [9.64, 6.52, 8.692], [9.569, 2.686, 1.426], [3.632, 3.534, 10.172], [6.26, 5.791, 3.589], [2.207, 2.031, 7.76], [9.952, 8.202, 1.527], [2.662, 9.111, 0.398], [6.244, 3.181, 0.429], [3.447, 6.505, 3.535], [10.318, 2.267, 6.534], [0.345, 0.088, 1.278], [4.405, 8.883, 3.016], [2.375, 9.893, 8.684], [8.291, 0.576, 1.759], [4.506, 7.315, 8.917], [7.955, 7.76, 0.195], [10.371, 5.863, 0.57], [8.744, 3.049, 9.627], [1.585, 8.461, 3.218], [3.534, 9.102, 6.129], [9.373, 5.507, 6.101], [4.44, 4.444, 8.049], [6.17, 2.252, 8.411], [5.363, 0.611, 1.803], [0.06, 10.213, 7.098], [6.827, 3.004, 3.165], [6.724, 3.658, 5.773], [7.037, 5.389, 8.856], [4.295, 0.987, 9.903], [4.28, 6.691, 6.246], [7.944, 5.392, 1.566], [1.454, 4.084, 2.149]], "Sn": [[0.435, 2.706, 8.49], [5.183, 8.311, 7.049], [10.467, 0.561, 5.36], [0.904, 2.168, 1.717], [6.118, 4.643, 1.893], [4.362, 2.202, 0.919], [5.477, 2.462, 4.689], [5.294, 5.035, 6.379], [3.794, 5.565, 9.744], [4.064, 2.422, 8.421], [1.034, 10.126, 10.153], [7.889, 5.14, 4.674], [10.355, 7.386, 5.098], [2.985, 7.837, 2.001], [6.359, 7.194, 9.864], [0.114, 4.074, 5.579], [2.756, 4.625, 3.586], [8.641, 2.022, 3.165], [6.831, 9.971, 1.166]], "Zn": [[0.765, 6.313, 7.907], [5.853, 7.716, 3.801], [9.189, 4.384, 0.431], [2.82, 7.474, 5.153]]}}, "run_times": ["r²SCAN response to a field in our DFT code, 4 runs (100 atoms): 27 to 32 s each on one H100."]}